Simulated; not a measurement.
{"formula": "Y2P4O13", "space_group": "C222_1", "property": "Seebeck coefficient against doping and temperature", "of": {"carriers": "holes"}, "method": {"name": "Boltzmann equation at a constant relaxation time, on r²SCAN's bands with spin–orbit coupling", "program": "The DFT code and BoltzTraP2 26.3.1", "known_error": "In our only tests with gaps over 1 eV in r²SCAN, on three oxides and TiCoSb, whose gaps reach 2.2 eV, it fell short of all 14 measured coefficients, typically by a third. Our checks add no k-points between the lines that a note describes, so a value can occasionally be off by several times what they show, above all where many bands cross near an edge, as in a supercell."}, "notes": ["Each mass is that of one parabolic band with as many holes and the same conductivity or Seebeck coefficient.", "While one sign of carrier conducts, the coefficient depends on how the relaxation time changes with energy, and not on its length. The second set of values has scattering in proportion to the density of states, which in doped crystals missed measurements by more, nearly always falling short, and sometimes had the wrong sign.", "The highest power factor is sought among the dopings of 10¹⁷ to 10²¹ per cm³ that give the coefficient the carriers' own sign, and leave the Fermi level within 0.5 eV of the gap.", "Doping only moves the Fermi level in the static crystal's bands, which is crude at 10²¹ per cm³. Phonon drag and polarons are left out, and whether the crystal can be so doped or so heated isn't calculated.", "The remaining notes are on the crystal's structure and ground state.", "The gap in r²SCAN is typically 20 to 30% too narrow, by our tests."], "caution": "Some of these results are doubtful; see the notes after them.", "structure": {"cell": {"a": 7.041, "b": 17.35, "c": 8.588}, "sites": [["Y", "8c", 0.2502, 0.1465, 0.1467], ["P", "8c", 0.2138, 0.4359, 0.2737], ["P", "8c", 0.2407, 0.1594, 0.5008], ["O", "4b", 0, 0.4109, 0.25], ["O", "8c", 0.0789, 0.3518, 0.9032], ["O", "8c", 0.0787, 0.1574, 0.3828], ["O", "8c", 0.2044, 0.0837, 0.6062], ["O", "8c", 0.2092, 0.1162, 0.8962], ["O", "8c", 0.2336, 0.4797, 0.7017], ["O", "8c", 0.244, 0.2278, 0.6067]], "relaxed_in": "r²SCAN", "starting_structure": "a calculated one from the Materials Project"}, "values": {"net_doping_per_cm3": [1e+18, 1e+19, 1e+20, 1e+21], "seebeck_coefficient_microvolt_per_K": {"300 K": [703, 505, 307, 118], "600 K": [754, 556, 357, 157], "900 K": [779, 581, 382, 181]}, "seebeck_coefficient_with_scattering_by_density_of_states_microvolt_per_K": {"300 K": [672, 473, 277, 94], "600 K": [736, 537, 339, 142], "900 K": [765, 567, 368, 168]}, "seebeck_coefficient_by_axis_microvolt_per_K": {"a": {"300 K": [705, 507, 309, 117], "600 K": [753, 555, 356, 154], "900 K": [773, 575, 376, 173]}, "b": {"300 K": [706, 508, 317, 169], "600 K": [791, 593, 395, 198], "900 K": [831, 633, 434, 238]}, "c": {"300 K": [687, 489, 291, 101], "600 K": [750, 551, 353, 158], "900 K": [806, 607, 409, 219]}}, "conductivity_over_relaxation_time_1e18_per_ohm_m_s": {"300 K": [0.0058, 0.058, 0.57, 5.0], "600 K": [0.0042, 0.042, 0.42, 3.7], "900 K": [0.0031, 0.031, 0.31, 2.7]}, "conductivity_over_relaxation_time_by_axis_1e18_per_ohm_m_s": {"a": {"300 K": [0.015, 0.15, 1.5, 13], "600 K": [0.011, 0.11, 1.1, 9.6], "900 K": [0.0079, 0.079, 0.78, 7.0]}, "b": {"300 K": [0.00059, 0.0059, 0.057, 0.52], "600 K": [0.00052, 0.0052, 0.052, 0.51], "900 K": [0.00047, 0.0047, 0.047, 0.46]}, "c": {"300 K": [0.0018, 0.018, 0.17, 1.3], "600 K": [0.0011, 0.011, 0.11, 0.95], "900 K": [0.00088, 0.0088, 0.087, 0.79]}}, "fermi_level_below_the_valence_band_top_eV": {"300 K": [-0.15, -0.1, -0.03, 0.05], "600 K": [-0.36, -0.24, -0.12, 0.01], "900 K": [-0.59, -0.41, -0.23, -0.03]}, "conductivity_mass_in_electron_masses": {"300 K": [4.8, 4.9, 4.9, 5.7], "600 K": [6.7, 6.7, 6.8, 7.7], "900 K": [9.1, 9.1, 9.2, 10]}, "seebeck_mass_in_electron_masses": {"300 K": [5.1, 5.1, 5.0, 4.4], "600 K": [3.8, 3.8, 3.7, 3.2], "900 K": [3.0, 3.0, 3.0, 2.7]}, "highest_power_factor_over_relaxation_time_1e10_W_per_m_K2_s": {"300 K": 8.0, "600 K": 9.5, "900 K": 9.0}, "doping_at_that_power_factor_per_cm3": {"300 K": 5e+20, "600 K": 7e+20, "900 K": 8e+20}, "seebeck_coefficient_at_that_power_factor_microvolt_per_K": {"300 K": 175, "600 K": 194, "900 K": 198}, "gap_of_these_bands_eV": 6.43}, "ground_state": {"method": "r²SCAN", "program": "dft", "energy_above_hull_meV_per_atom": 7, "magnetic_order": "none"}, "notes_on_the_results": {"notes": ["The bands have a gap of 6.43 eV, against a gap of 6.43 eV without spin–orbit coupling.", "Within 0.3 eV of their top, the valence bands have maxima at Γ (one valley), at the zone-boundary point k = (0, 0, 0.5) (one valley, 0.05 eV lower), at a point near k = (0.35, 0.02, 0) (2 valleys, 0.27 eV lower) and at a point near k = (0.33, 1, 0.5) (2 valleys, 0.28 eV lower). Here k is in the reciprocal axes of the conventional cell. Valleys with a barrier of under 15 meV between them count as one. Where two bands cross, the interpolation can make the crossing look like a valley.", "The sums count the calculated bands' states within 1.2 eV of the band edges, with BoltzTraP2's limit on the Fermi function's argument (fd._FD_XMAX) set to 60. For the second set, our script finds the mean squared velocity at each energy in bins of 0.005 meV, on up to eight randomly shifted k-meshes.", "BoltzTraP2 interpolated the bands from 189 k-points that symmetry leaves distinct, and misses further points near the edges by about 1 meV. The crystal's lattice planes lie up to 8.7 Å apart, so each k-point near a band edge was put on a line of 16 across the zone, at right angles to those planes. As a check, the sums were repeated with lines of half as many, and with a Fourier series that is smoother from one line to the next, each time with other random shifts. That changes the given tables of Seebeck coefficients and conductivities by 2% or less, with a coefficient's size taken as at least 86 μV/K and at most 500.", "The values without an axis are for grains of all orientations side by side. It can conduct under 5% as well along b as it does at best, so the coefficient there is of little use.", "The remaining notes are on the crystal's structure and ground state.", "Learned potentials relaxed some other structures of this formula and put them higher, and DFT didn't calculate them, so one may still be lower."]}, "run_times": {"this_property": ["r²SCAN+SOC single point with band energies, 3 runs (38 atoms, 24 k-points): from 37 s (bands at 4 k-points) to 2.3 min (bands at 53 k-points) on 16 vCPUs (AMD EPYC), summing to 3.5 min.", "r²SCAN+SOC single point with band energies (38 atoms, 24 k-points, bands at 138 k-points): 4.8 min on 16 vCPUs (Intel Xeon).", "BoltzTraP2, band interpolation and Boltzmann transport, 3 runs (38 atoms, 58 bands): from 56 s to 72 s (both of those: 189 irreducible k-points) on 4 vCPUs (AMD EPYC), summing to 3.3 min.", "BoltzTraP2, band interpolation and search for valleys (38 atoms, 58 bands, 57 irreducible k-points): 3 s on 4 vCPUs (AMD EPYC).", "Together these used 2.5 vCPU-hours."]}}